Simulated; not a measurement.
{"formula": "Na2YSbTe4", "space_group": "P2/m", "property": "effective masses", "method": {"name": "r²SCAN+rVV10 without spin–orbit coupling or phonons, as the bare bands' conductivity masses, averaged over each edge's carriers at 300 K", "program": "The DFT code and BoltzTraP2 26.3.1", "known_error": "In our tests against HSE06 with spin–orbit coupling, r²SCAN's mean masses were 8% off for the electrons of 12 semiconductors and 13% off for the holes of nine, which were mostly too light."}, "notes": ["A carrier's mass is the harmonic mean over directions.", "The distance to the next band is the least at one k-point, among the states within 0.1 eV of the edge.", "Spin–orbit coupling on its heavy atoms can change the masses markedly.", "Coordinates of k are in the reciprocal axes of the conventional cell.", "The remaining notes are on the crystal's structure and ground state.", "The gap in r²SCAN+rVV10 is typically 20 to 30% too narrow, by our tests."], "structure": {"cell": {"a": 7.655, "b": 4.392, "c": 7.835, "beta": 108.76}, "sites": [["Na", "1a", 0, 0, 0], ["Na", "1e", 0.5, 0.5, 0], ["Y", "1f", 0, 0.5, 0.5], ["Sb", "1g", 0.5, 0, 0.5], ["Te", "2m", 0.2462, 0, 0.7339], ["Te", "2n", 0.2562, 0.5, 0.2659]], "relaxed_in": "r²SCAN+rVV10", "starting_structure": "a calculated one from the Alexandria database"}, "values": {"electron_mass_mₑ": 0.24, "electron_masses_by_direction_mₑ": {"along b": 0.14, "at 2° from a": 0.3, "at 2° from the normal to the ab plane": 0.47}, "electron_density_of_states_mass_mₑ": 0.32, "effective_density_of_conduction_states_at_300_K_per_cm3": 4.4e+18, "conduction_bottom_at": "zone-boundary point k = (0.5, 0, 0)", "distance_to_the_next_conduction_band_eV": 0.7, "hole_mass_mₑ": 0.36, "hole_masses_by_direction_mₑ": {"at 11° from a": 0.17, "at 11° from the normal to the ab plane": 0.75, "along b": 0.89}, "hole_density_of_states_mass_mₑ": 0.46, "effective_density_of_valence_states_at_300_K_per_cm3": 7.8e+18, "valence_top_at": "zone-boundary point k = (0, 0.5, 0)", "distance_to_the_next_valence_band_eV": 0.82}, "ground_state": {"method": "r²SCAN+rVV10", "program": "dft", "energy_above_hull_meV_per_atom": 5, "magnetic_order": "none"}, "run_times": {"this_property": ["r²SCAN+rVV10 single point with band energies, 5 runs (8 atoms, 36 k-points): from 7 s to 21 s (both of those: bands at 320 k-points) on 16 vCPUs, summing to 65 s.", "BoltzTraP2, band interpolation and Boltzmann transport (8 atoms, 3 bands, 583 irreducible k-points): 4 s on 4 vCPUs (Intel Xeon).", "Together these used 18 vCPU-minutes."]}}